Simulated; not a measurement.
{"formula": "Na2Mn(SO4)2·2H2O", "space_group": "P2_1/c", "property": "dielectric response", "method": {"name": "r²SCAN+U (U = 1.7 eV on Mn) finite displacements for the vibrations and the Born charges, by forces and Berry phases, and HSE06 perturbation theory for the electronic permittivity, at 0 K, in its magnetic order and averaged over that order's domains", "program": "dft", "known_error": "In our tests of this method on magnetic insulators in which HSE06 gave a value, most of them with a U, the electronic permittivity was typically 5% from the measured one (12 crystals, whose mean errors reached 10%), and the static one typically 7% (15, many measured at room temperature, whose mean errors reached 21%), but no tested crystal was molecular or hydrogen-bonded."}, "notes": ["Perturbation theory here doesn't take r²SCAN with spin, so the electronic permittivity is HSE06's, on the same structure.", "Harmonic stretches of bonds to H lie several per cent above the real ones.", "Any group that turns in the real crystal, and would add to the static permittivity, is held here in one orientation.", "The indices and the reflectance, at normal incidence, hold well below the gap and above the vibrations, and the polarisability is by Clausius and Mossotti's relation. A single permittivity is a mean over directions, and the single index and the reflectance follow from the mean electronic permittivity. The principal indices are listed lowest first, and the birefringence is their spread.", "Tensors have x along a and y in the plane of a and b, and a Born tensor is that of the atom at its site's listed position, with a row for each direction of the field. An element's sites are numbered in the structure's order.", "The listed frequencies are harmonic, at Γ and transverse, with each degenerate set given once. Stability away from Γ wasn't calculated.", "The remaining notes are on the crystal's structure and ground state.", "In our tests on oxides of divalent Mn or Ni, the gap in r²SCAN with a U was mostly too narrow, by up to 1.8 eV.", "r²SCAN+U can choose the wrong magnetic order, or give one to a crystal that really has none."], "structure": {"cell": {"a": 5.768, "b": 12.93, "c": 5.507, "beta": 106.35}, "sites": [["Na", "4e", 0.421, 0.119, 0.7438], ["Mn", "2a", 0, 0, 0], ["H", "4e", 0.0924, 0.2071, -0.0041], ["H", "4e", 0.3195, 0.1571, 0.1842], ["S", "4e", 0.2302, 0.6177, 0.074], ["O", "4e", 0.006, 0.1685, 0.4848], ["O", "4e", 0.1906, 0.1436, 0.0269], ["O", "4e", 0.2368, 0.5421, 0.8702], ["O", "4e", 0.2776, 0.5596, 0.318], ["O", "4e", 0.4277, 0.693, 0.0912]], "relaxed_in": "r²SCAN+U (U = 1.7 eV on Mn)", "starting_structure": "a measured one from the Crystallography Open Database"}, "values": {"static_permittivity": 7.54, "electronic_permittivity": 2.39, "ionic_permittivity": 5.15, "refractive_index": 1.55, "principal_refractive_indices": [1.535, 1.541, 1.56], "birefringence": 0.025, "reflectance_below_the_gap": 0.046, "electronic_polarisability_Å3_per_formula_unit": 14.9, "static_permittivity_tensor": [[6.89, 0, 0.96], [0, 7.99, 0], [0.96, 0, 7.74]], "electronic_permittivity_tensor": [[2.37, 0, 0.03], [0, 2.37, 0], [0.03, 0, 2.42]], "born_charges_e": [{"site": "Na", "mean": 1.14, "tensor": [[1.22, 0.06, 0.02], [0.07, 1.11, 0.08], [0.01, 0.04, 1.11]]}, {"site": "Mn", "mean": 2.4, "tensor": [[2.11, 0.02, -0.19], [-0.2, 2.3, -0.15], [-0.2, 0.1, 2.79]]}, {"site": "H1", "mean": 0.69, "tensor": [[0.54, -0.46, 0.03], [-0.43, 1.16, -0.16], [0.03, -0.17, 0.39]]}, {"site": "H2", "mean": 0.69, "tensor": [[0.96, 0.15, 0.6], [0.06, 0.29, -0.01], [0.43, 0.06, 0.82]]}, {"site": "S", "mean": 3.46, "tensor": [[3.38, 0.34, -0.17], [-0.21, 3.39, -0.05], [0.04, 0.28, 3.61]]}, {"site": "O1", "mean": -1.43, "tensor": [[-1.78, -0.56, -0.2], [-0.67, -1.53, -0.16], [-0.26, -0.12, -0.98]]}, {"site": "O2", "mean": -1.23, "tensor": [[-1.27, -0.01, -0.36], [0.05, -1.36, 0.11], [-0.23, 0.03, -1.07]]}, {"site": "O3", "mean": -1.52, "tensor": [[-1.06, 0.08, 0.12], [0.16, -1.46, -0.71], [0.12, -0.77, -2.06]]}, {"site": "O4", "mean": -1.52, "tensor": [[-1.19, -0.23, 0.31], [-0.16, -1.31, 0.59], [0.28, 0.61, -2.07]]}, {"site": "O5", "mean": -1.48, "tensor": [[-1.86, -0.59, -0.24], [-0.53, -1.43, -0.03], [-0.31, -0.11, -1.15]]}], "infrared_active_frequencies_cm-1": [42, 47, 59, 70, 91, 107, 129, 132, 134, 143, 150, 153, 160, 165, 171, 198, 199, 209, 222, 236, 239, 269, 278, 286, 287, 410, 427, 449, 460, 462, 474, 585, 585, 599, 604, 620, 621, 674, 699, 785, 793, 837, 872, 974, 978, 1045, 1045, 1079, 1136, 1156, 1183, 1689, 1695, 3304, 3311, 3344, 3355], "permittivity_that_each_adds": [0.23, 0.0, 0.5, 0.26, 0.03, 0.02, 0.09, 0.63, 0.06, 0.43, 0.37, 0.45, 0.03, 0.18, 0.02, 0.0, 0.12, 0.16, 0.36, 0.0, 0.08, 0.19, 0.01, 0.1, 0.01, 0.01, 0.01, 0.01, 0.0, 0.01, 0.0, 0.01, 0.08, 0.02, 0.01, 0.0, 0.04, 0.02, 0.0, 0.12, 0.01, 0.0, 0.01, 0.01, 0.0, 0.01, 0.14, 0.09, 0.05, 0.02, 0.05, 0.0, 0.01, 0.03, 0.0, 0.0, 0.02], "other_optical_frequencies_cm-1": [68, 79, 86, 103, 103, 110, 111, 123, 131, 151, 151, 158, 183, 188, 189, 199, 215, 224, 272, 276, 285, 286, 375, 377, 439, 449, 455, 462, 585, 588, 610, 612, 625, 626, 674, 700, 779, 790, 835, 876, 977, 978, 1039, 1040, 1117, 1127, 1171, 1176, 1689, 1704, 3304, 3311, 3344, 3401], "highest_polar_longitudinal_frequency_cm-1": 3403}, "measured": ["Measured: refractive index 1.553 (at 589 nm, greatest principal value).", "Measured: refractive index 1.545 (at 589 nm, middle principal value)."], "ground_state": {"method": "r²SCAN+U", "program": "dft", "energy_above_hull_meV_per_atom": 0, "magnetic_order": "antiferromagnetic"}, "notes_on_the_results": {"notes": ["Of the 5.15 that the ions add to the mean permittivity, 0.63 comes from the vibration at 132 cm⁻¹ (kinetic energy 47% O and 41% Na), 0.50 from that at 59 cm⁻¹ (50% Na, 33% O and 14% Mn) and 0.45 from that at 153 cm⁻¹ (50% Mn, 30% O and 12% Na). The lowest vibration that adds 0.1 or more is at 42 cm⁻¹ (38% O, 30% Na, 18% Mn and 14% S), and adds 0.23. The polar vibrations' mean frequency, weighted by what each adds and taken over inverse squares, is 106 cm⁻¹.", "The lowest optical vibration's kinetic energy is 38% O, 30% Na, 18% Mn and 14% S, and the highest one's 94% H.", "The structure's symmetry forbids piezoelectricity.", "For comparison, the crystal was relaxed again and calculated wholly in PBEsol, with a U of 3.9 eV on Mn. Its volume there is 0.8% larger. Its gap on the k-mesh is then 4.47 eV. That gives a mean electronic permittivity of 2.56 and a static one of 8.26, with the lowest vibration at 42 cm⁻¹. That relaxation, and any run in PBEsol with phonons or Berry phases, count in this record's times, but not in its values."]}, "run_times": {"this_property": ["r²SCAN+U finite-difference Γ-point phonons with their ground state (76 atoms, 12 k-points, spin-polarised): 39 min on 16 vCPUs (AMD EPYC).", "r²SCAN+U single point with Berry-phase polarisation, 115 runs (76 atoms, 24 k-points, spin-polarised): 33 to 94 s each on 16 vCPUs, summing to 98 min.", "HSE06 single point (76 atoms, 6 k-points, spin-polarised): 88 s on 16 vCPUs (AMD EPYC).", "HSE06 DFPT permittivity and Born charges with their ground state (76 atoms, 6 k-points, further k-points of its own for the field's response, spin-polarised): 14 min on 32 vCPUs (AMD EPYC).", "PBEsol+U single point, 2 runs (76 atoms, spin-polarised): 24 s (12 k-points) and 65 s (56 k-points) on 16 vCPUs (AMD EPYC).", "PBEsol+U relaxation (76 atoms, 12 k-points, spin-polarised, 7 steps): 52 s on 16 vCPUs (AMD EPYC).", "PBEsol+U single point with band energies, 2 runs (76 atoms, 56 k-points, spin-polarised): 73 s (bands at 21 k-points) and 2.8 min (bands at 50 k-points) on 16 vCPUs (AMD EPYC).", "PBEsol+U DFPT Γ-point phonons, permittivity and Born charges with their ground state (76 atoms, 12 k-points, spin-polarised): 5.9 h on 16 vCPUs (AMD EPYC).", "Together these used 140 vCPU-hours."]}}